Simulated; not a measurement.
{"formula": "Y2Cu2Si3", "space_group": "Cmcm", "property": "electric field gradients and quadrupole couplings", "method": {"name": "r²SCAN", "program": "dft", "known_error": "In our tests on 74 crystals, 83 quadrupole couplings of various elements lay typically 10% from the measured ones, and within 25% four times in five, though small ones can be far off."}, "notes": ["The gradients are for atoms at rest. Vzz is the tensor's principal value of largest size. A coupling is the size of eQVzz/h, for the isotope's tabulated quadrupole moment Q (Stone, IAEA, INDC(NDS)-0833, 2021). A site's number counts its element's sites in the structure's order."], "caution": "Some of these results are doubtful; see the notes after them.", "structure": {"cell": {"a": 4.172, "b": 17.525, "c": 6.571}, "sites": [["Y", "4c", 0, 0.0513, 0.25], ["Y", "4c", 0, 0.842, 0.25], ["Cu", "8f", 0, 0.3114, 0.5613], ["Si", "4c", 0, 0.2224, 0.25], ["Si", "8f", 0, 0.4384, 0.0693]], "relaxed_in": "r²SCAN", "starting_structure": "a calculated one from the Alexandria database"}, "values": {"sites": {"Y1": {"Vzz_1e21_V_per_m2": -2.48, "asymmetry": 0.89}, "Y2": {"Vzz_1e21_V_per_m2": 3.06, "asymmetry": 0.31}, "Cu": {"Vzz_1e21_V_per_m2": -1.82, "asymmetry": 0.38, "Vzz_axis": "towards a neighbouring Cu", "isotope": "63Cu", "quadrupole_coupling_size_MHz": 9.71, "highest_NQR_line_MHz": 4.97}, "Si1": {"Vzz_1e21_V_per_m2": 2.46, "asymmetry": 0.62}, "Si2": {"Vzz_1e21_V_per_m2": -2.08, "asymmetry": 0.64}}}, "ground_state": {"method": "r²SCAN", "program": "dft", "energy_above_hull_meV_per_atom": 41, "magnetic_order": "none"}, "notes_on_the_results": {"notes": ["By Löwdin's projections, Cu's d orbitals hold 9.70 electrons, and dxy + dx²−y² − (dxz + dyz)/2 − dz² is +0.01, with z along the axis of Vzz. These counts move charge from anions to cations, so they compare only between sites with like neighbours, and to about 0.03 electron. A positive imbalance makes Vzz more positive, but uneven p orbitals, which aren't counted, often outweigh it.", "At Y1, Y2, Si1 and Si2, a coarser mesh of k-points may change the gradient by up to a quarter, or by 0.04 × 10²¹ V/m² where it is small.", "Where the asymmetry is near 1, Vzz's sign and axis say little."]}, "run_times": {"this_property": ["r²SCAN single point with electric field gradients, 2 runs (14 atoms): 8 s (360 k-points) and 16 s (750 k-points) on 16 vCPUs (AMD EPYC).", "r²SCAN single point (14 atoms, 360 k-points): 14 s on 16 vCPUs (AMD EPYC).", "Together these used 10 vCPU-minutes."]}}